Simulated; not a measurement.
{"formula": "In2HfBr5Cl", "space_group": "I4mm", "property": "one free layer's structure and bands, and the energy to peel it off the crystal", "method": {"name": "r²SCAN+rVV10", "program": "dft", "known_error": "In our tests its exfoliation energies lay within the wide scatter of measurements for three crystals and 35% under the one measurement for a fourth, the gaps of 11 monolayers were on average a fifth narrower than tunnelling spectra give on a substrate (which itself narrows them), and the ionisation energies of three dichalcogenides were within 0.15 eV of the usual values on a substrate, so that with the narrow gaps their affinities came out 0.4 to 0.6 eV too large, while wide-gap BN's ionisation energy was 1.5 eV too small."}, "notes": ["A layer's two faces differ, and the crystal's layers all point one way, so the free layer's energy includes that of the field across it, which the crystal lacks.", "The layer is polar, so its ionisation energies and affinities are for its lower face and then its upper one, by the heights in its structure.", "The layer's values leave out spin–orbit coupling, which can narrow a gap by several tenths of an eV, and move its edges, where they have Hf states.", "The shortest contact between the crystal's layers is Br–Br.", "The layer was relaxed with about 14 Å of vacuum between its images, keeping its symmetry, and wasn't tested for distortions or unstable vibrations. Its cell is converged to about 0.3% by its stress, with any steps made between relaxations in fixed cells.", "The space group and the ground state are the bulk crystal's, as are the sizes of the errors in the later notes, though their warnings about the method hold for the layer too.", "The remaining notes are on the crystal's structure and ground state.", "The gap of a halide in r²SCAN+rVV10 is typically 25 to 35% too narrow, by our tests."], "caution": "Some of these results are doubtful; see the notes after them.", "values": {"exfoliation_energy_meV_per_Å2": 21.6, "exfoliation_energy_meV_per_atom": 130, "exfoliation_energy_without_relaxing_the_layer_meV_per_Å2": 29.3, "layer_band_gap_eV": 3.08, "layer_gap_is_direct": false, "layer_least_direct_gap_eV": 3.34, "layer_valence_top_at": "M", "layer_conduction_bottom_at": "Γ", "layer_ionisation_energy_eV": [6.14, 7.37], "layer_electron_affinity_eV": [3.07, 4.29], "layer_step_in_vacuum_level_eV": 1.23, "layer_magnetic_order": "none", "layer_thickness_between_outermost_nuclei_Å": 5.01, "layer_strain_when_freed_percent": 0.6, "layer_spacing_in_the_crystal_Å": 5.12, "shortest_contact_between_layers_Å": 3.68}, "structure": {"free_layer": {"layer_group_in_its_standard_setting": "p4mm", "cell": {"a": 7.421, "b": 7.421, "gamma": 90.0}, "columns": ["element", "x", "y", "height_Å"], "atoms": [["In", 0.0, 0.5, -1.737], ["In", 0.5, 0.0, -1.737], ["Hf", 0.0, 0.0, 0.184], ["Br", 0.0, 0.0, -2.503], ["Br", 0.2505, 0.2505, 0.032], ["Br", 0.2505, 0.7495, 0.032], ["Br", 0.7495, 0.2505, 0.032], ["Br", 0.7495, 0.7495, 0.032], ["Cl", 0.0, 0.0, 2.503]], "relaxed_in": "r²SCAN+rVV10"}, "bulk_crystal": {"cell": {"a": 7.375, "c": 10.243}, "sites": [["In", "4b", 0, 0.5, 0], ["Hf", "2a", 0, 0, 0.2161], ["Br", "2a", 0, 0, 0.9622], ["Br", "8c", 0.2499, 0.2499, 0.2092], ["Cl", "2a", 0, 0, 0.4517]], "relaxed_in": "r²SCAN+rVV10", "starting_structure": "a calculated one from the Alexandria database"}}, "ground_state": {"method": "r²SCAN+rVV10", "program": "dft", "energy_above_hull_meV_per_atom": 12, "magnetic_order": "none"}, "notes_on_the_results": {"notes": ["Where the edges lie is less sure than the gap, since other valleys may come close.", "The layer's gap in HSE06 isn't given, since that is set up only for a layer with a gap of its own whose two faces' vacuum levels differ by under 0.5 eV.", "In the DFT code's r²SCAN+rVV10, with no dipole correction, the layer's gap is 2.99 eV with spin–orbit coupling and 3.06 eV without. Without the dipole correction, the field of the layer's images can move both these results, so neither can be set against the 3.08 eV that it has with that correction.", "The gap with spin–orbit coupling isn't given as a value, since its run lacks a dipole correction.", "The remaining notes are on the crystal's structure and ground state.", "The crystal's relaxation moved far from the starting structure."]}, "run_times": {"this_property": ["r²SCAN+rVV10 single point, 5 runs (9 atoms): from 15 s (54 k-points) to 20 s (9 k-points, cell with vacuum) on 4 vCPUs (Intel Xeon), summing to 91 s.", "r²SCAN+rVV10 relaxation in a fixed cell, 3 runs (9 atoms, 9 k-points, cell with vacuum): from 30 s to 38 s (both of those: 5 steps) on 4 vCPUs (Intel Xeon), summing to 1.8 min.", "r²SCAN+rVV10 single point with band energies, 4 runs (9 atoms, 9 k-points, cell with vacuum): from 10 s (bands at 16 k-points) to 18 s (bands at 21 k-points) on 16 vCPUs (Intel Xeon), summing to 56 s.", "r²SCAN+rVV10+SOC single point with band energies (9 atoms, 9 k-points, bands at 11 k-points, cell with vacuum): 27 s on 16 vCPUs (Intel Xeon).", "Together these used 35 vCPU-minutes."]}}